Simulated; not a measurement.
{"formula": "HfIrPtZn", "space_group": "F-43m", "property": "Mössbauer parameters", "of": {"nucleus": "193Ir"}, "method": {"name": "r²SCAN", "program": "dft", "known_error": "In our tests its isomer shifts missed 7 measured ones by 0.12 mm/s on average, of a range of 2.5, but none was in an alloy."}, "notes": ["The parameters are for atoms at rest. They are calculated with harder PAW data than usual. Velocities are for the γ ray of 73 keV.", "The isomer shift is against Ir metal, from the density at the nucleus by a straight line that is fitted to the measured shifts of 7 sites. So few sites make the known error itself unsure, and five of them are complex ions, which we calculated in salts of our own choice.", "The values leave out spin–orbit coupling."], "structure": {"cell": {"a": 6.334}, "sites": [["Hf", "4a", 0, 0, 0], ["Ir", "4c", 0.25, 0.25, 0.25], ["Pt", "4d", 0.75, 0.75, 0.75], ["Zn", "4b", 0.5, 0.5, 0.5]], "relaxed_in": "r²SCAN", "starting_structure": "a calculated one from the Alexandria database"}, "values": {"sites": {"Ir": {"isomer_shift_mm_per_s": 0.59, "quadrupole_splitting_mm_per_s": 0}}}, "ground_state": {"method": "r²SCAN", "program": "dft", "energy_above_hull_meV_per_atom": 87, "magnetic_order": "none"}, "notes_on_the_results": {"notes": ["By Löwdin's projections, Ir's d orbitals hold 8.21 electrons. These counts move charge from anions to cations, so they compare only between sites with like neighbours, and to about 0.03 electron."]}, "run_times": {"this_property": ["r²SCAN single point with electric field gradients, 2 runs (4 atoms, 800 eV cutoff): 41 s (18×18×18 k-mesh) and 3.5 min (25×25×25 k-mesh) on 4 vCPUs (Intel Xeon).", "r²SCAN single point (4 atoms, 15×15×15 k-mesh): 16 s on 4 vCPUs (Intel Xeon).", "Together these used 18 vCPU-minutes."]}}